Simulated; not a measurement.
{"formula": "CaEu4F10", "space_group": "Immm", "property": "effective masses", "method": {"name": "r²SCAN without spin–orbit coupling or phonons, as the bare bands' conductivity masses, averaged over each edge's carriers at 300 K", "program": "The DFT code and BoltzTraP2 26.3.1", "known_error": "We have no test on magnets or on bands as narrow as its holes', whose masses depend strongly on the functional, and whose real carriers often hop as small polarons."}, "notes": ["A carrier's mass is the harmonic mean over directions.", "The distance to the next band is the least at one k-point, among the states within 0.1 eV of the edge.", "A density-of-states mass is that of one band with both spins which would hold as many carriers.", "Spin–orbit coupling on its heavy atoms can change the masses markedly.", "The moments are held in their order, which a real crystal may have lost at 300 K. Another order, even of nearly the same energy, can halve or double a heavy mass.", "Values are capped at 50 mₑ. A heavier mass is only rough, and the interpolation's noise can make it far too light.", "r²SCAN puts europium's filled 4f states too high, so the holes here may be theirs where a real crystal's aren't.", "Coordinates of k are in the reciprocal axes of the conventional cell.", "The remaining notes are on the crystal's structure and ground state.", "r²SCAN can make the volume of a compound of divalent Eu 5% too small.", "r²SCAN puts europium's filled 4f states too high, so the real gap may be much wider than r²SCAN's.", "r²SCAN can choose the wrong magnetic order, or give one to a crystal that really has none."], "caution": "Some of these results are doubtful; see the notes after them.", "structure": {"cell": {"a": 4.057, "b": 5.744, "c": 20.247}, "sites": [["Ca", "2a", 0, 0, 0], ["Eu", "4i", 0, 0, 0.1982], ["Eu", "4i", 0, 0, 0.403], ["F", "4h", 0, 0.2665, 0.5], ["F", "8l", 0, 0.2432, 0.0947], ["F", "8l", 0, 0.2476, 0.3009]], "relaxed_in": "r²SCAN", "starting_structure": "a calculated one, made by putting other elements into a structure from the Materials Project or the Crystallography Open Database and relaxing it with the learned potential PET-OMat"}, "values": {"electron_mass_mₑ": 0.53, "electron_masses_by_direction_mₑ": {"along a": 0.52, "along b": 0.53, "along c": 0.55}, "electron_density_of_states_mass_mₑ": 0.33, "effective_density_of_conduction_states_at_300_K_per_cm3": 4.8e+18, "conduction_bottom_at": "Γ", "distance_to_the_next_conduction_band_of_its_spin_eV": 0.87, "distance_to_the_conduction_bottom_of_the_other_spin_eV": 0.44, "hole_mass_mₑ": "over 50", "hole_masses_by_direction_mₑ": {"along a": "over 50", "along b": "over 50", "along c": "over 50"}, "hole_density_of_states_mass_mₑ": 35, "effective_density_of_valence_states_at_300_K_per_cm3": 5.2e+21, "valence_top_at": "zone-boundary point k = (0.5, 0, 0.5)", "distance_to_the_next_valence_band_of_its_spin_eV": 0.0, "distance_to_the_valence_top_of_the_other_spin_eV": "over 3"}, "ground_state": {"method": "r²SCAN", "program": "dft", "energy_above_hull_meV_per_atom": 9, "magnetic_order": "ferromagnetic", "kind_of_order_is_decided_in_this_method": false}, "notes_on_the_results": {"notes": ["Holes, whose edge lies at the zone-boundary point k = (0.5, 0, 0.5): 170 mₑ along a, 270 along b and 1000 along c, with a harmonic mean of 280. Their density-of-states mass, that of one band with both spins which would hold as many carriers as all their valleys do, is 35.0 mₑ. At the edge's own wavevector, the next band of its spin lies 0.01 eV lower. Among the states within 0.1 eV of the edge, that vertical distance falls to zero. The other spin's edge lies about 7.04 eV lower.", "The gap of these bands, 0.17 eV, is well under HSE06's, 2.52, so their edges may be other states than the real ones, or have other shapes.", "A check of the slopes at some points suggests that the interpolation makes the holes about 8% too heavy.", "The remaining notes are on the crystal's structure and ground state.", "The magnetic order is undecided, since the lowest states are too close to rank with confidence.", "The gap depends on the order: in r²SCAN and on the same k-points, another state, with opposed spins and no net moment, has a gap that is 0.14 eV wider."]}, "run_times": {"this_property": ["r²SCAN single point with band energies, 6 runs (15 atoms, 160 k-points, spin-polarised): from 12 s (bands at 1 k-point) to 70 s (bands at 320 k-points) on 16 vCPUs (Intel Xeon), summing to 3.6 min.", "BoltzTraP2, band interpolation and Boltzmann transport (15 atoms, 30 bands, 173 irreducible k-points): 9 s on 4 vCPUs (Intel Xeon).", "Together these used 59 vCPU-minutes."]}}